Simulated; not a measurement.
{"formula": "Cd2PdO4", "space_group": "Pbam", "property": "spin–orbit splittings at the band edges", "method": {"name": "r²SCAN with spin–orbit coupling", "program": "dft", "known_error": "In our tests on 11 semiconductors with no atom heavier than tellurium, r²SCAN's split-off energies were typically 5% under the measured ones (in Carrier and Wei, arXiv:cond-mat/0403409), while its gaps are usually too narrow, and its spin splittings have had only one test against measurement (Sakano et al., arXiv:1205.3005)."}, "notes": ["The bands, and so the gap, were made self-consistent with spin–orbit coupling, with no atom moved.", "The crystal has an inversion, which with time reversal keeps every level twofold, so no band's spins are split.", "Coordinates of k are in the reciprocal axes of the conventional cell.", "The remaining notes are on the crystal's structure and ground state.", "The gap of an oxide of Zn, Cd, In or tetravalent Sn in r²SCAN is often half the real one."], "structure": {"cell": {"a": 5.56, "b": 9.743, "c": 3.12}, "sites": [["Cd", "4g", 0.0624, 0.3224, 0], ["Pd", "2b", 0, 0, 0.5], ["O", "4g", 0.224, 0.039, 0], ["O", "4h", 0.1345, 0.8093, 0.5]], "relaxed_in": "r²SCAN", "starting_structure": "a calculated one, made by putting other elements into a structure from the Materials Project or the Crystallography Open Database and relaxing it with the learned potential PET-OMat"}, "values": {"r²SCAN_gap_without_the_coupling_eV": 0.95, "r²SCAN_gap_with_the_coupling_eV": 0.96, "valence_top_at": "zone-boundary point k = (0, 0, 0.5)", "conduction_bottom_at": "Γ", "valence_spin_splitting_meV": 0, "valence_spin_splitting_coefficient_α_eV_Å": 0, "conduction_spin_splitting_meV": 0, "conduction_spin_splitting_coefficient_α_eV_Å": 0}, "ground_state": {"method": "r²SCAN", "program": "dft", "energy_above_hull_meV_per_atom": 0, "magnetic_order": "none"}, "notes_on_the_results": {"notes": ["Without the coupling, neither edge is a threefold level that lies clear of the other bands, so no split-off energy is given."]}, "run_times": {"this_property": ["r²SCAN+SOC single point with band energies (14 atoms, 135 k-points, with a search for the band edges over many further k-points): 17 s on 16 vCPUs (AMD EPYC)."]}}